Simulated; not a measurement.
{"formula": "FeWTe2", "space_group": "P3m1", "property": "magnetic ground state among collinear orders", "method": {"name": "r²SCAN+rVV10", "program": "dft", "known_error": "On metals of V to Ni other than oxides and halides in our tests, it told rightly whether a magnet has a net moment or is an antiferromagnet in 82 of 96, made strong magnets' net moments 14% too large on average, and gave moments to 13 of 22 that have no magnetic order. Its competing phases and elements may have used any of our builds. Put on one zero, their energies agreed within 0.13 meV per atom in nine of ten, but about one magnetic run in fifty ended in another state."}, "notes": ["The moments are spins alone, and a site's is that within a sphere whose radius is about 0.4 of its atom's shortest bond.", "The values with spin–orbit coupling rest on a further run, with no atom moved and the spins started along c. All the others leave it out.", "Plain r²SCAN's moments in the antiferromagnetic metals that we tested were about right where the measured ones are large, but 1 to 2 μB too high where those are about 2 μB or less. Plain r²SCAN also gives moments, small or large, to many metals that have no magnetic order."], "caution": "Some of these results are doubtful; see the notes after them.", "values": {"magnetic_order": "antiferromagnetic", "kind_of_order_is_decided_in_this_method": false, "net_moment_μB_per_formula_unit": 0.0, "site_moments_μB": {"Fe": [0.45, -0.45], "W": [0.04, -0.04]}, "with_spin_orbit": {"sizes_of_spin_moments_μB": {"Fe": 0.36}}, "without_it_on_the_same_k_points": {"sizes_of_spin_moments_μB": {"Fe": 0.46}}}, "structure": {"cell": {"a": 3.907, "c": 6.921}, "sites": [["Fe", "1a", 0, 0, 0], ["W", "1b", "1/3", "2/3", 0.1142], ["Te", "1a", 0, 0, 0.3594], ["Te", "1c", "2/3", "1/3", 0.824]], "relaxed_in": "r²SCAN+rVV10", "starting_structure": "a calculated one from the Alexandria database"}, "ground_state": {"method": "r²SCAN+rVV10", "program": "dft", "energy_above_hull_meV_per_atom": 170}, "notes_on_the_results": {"notes": ["The magnetic order is undecided, since the lowest states are too close to rank with confidence. The values are for one of them. Spins are opposed in 2/3 of the Fe–Fe pairs at 3.91 Å. The spins form alternating (100) layers, 3.4 Å apart.", "This is the lowest state found from eight collinear starts. With the two compared states relaxed and with the full k-points, this state lies 0.6 meV per Fe below the state without moments.", "The ground state's bands, in r²SCAN+rVV10, touch or overlap only slightly, and that functional can close a real gap."]}}